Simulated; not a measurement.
{"formula": "GdIr2", "space_group": "Fd-3m", "property": "the formation energy and the cohesive energy", "method": {"name": "the RPA on formation and cohesion, starting from the crystal as relaxed in r²SCAN", "program": "VASP 6.6.1", "as_run": ["VASP calculated the energy by the RPA, with exact exchange, on r²SCAN's orbitals, for the structure that r²SCAN relaxed, and moved no atom."], "by_quantity": ["formation energy: RPA"], "in_general": "Exact exchange plus correlation in the random-phase approximation (RPA), on r²SCAN's orbitals, for the relaxed crystal, its elements and most free atoms, without vibrations. It takes metals and magnets. In our tests it missed 41 measured formation enthalpies by 0.05 eV per atom on average, and r²SCAN by 0.07. Twelve light insulators' cohesive energies were 0.1 to 0.4 eV per atom below the measurements in Goldzak et al. (2022). VASP gives the exchange and correlation energies. In a second check, our DFT code repeats them for the crystal and most elements, but no free atom. Our own scripts combine and extrapolate runs with several cutoffs, k-meshes, boxes and frozen cores.", "caveats": ["In our two tests on magnetic alloys the RPA was no surer than r²SCAN: both came within 0.02 eV per atom of CoPt's measured formation enthalpy, and bound FePt about 0.1 too strongly.", "The error is judged from the changes with the k-mesh and from tests against a second program. It leaves out the RPA's own error.", "The RPA's orbitals, r²SCAN's and not PBEsol's, were chosen here partly because they matched measured energies and volumes slightly better, in tests that may have included this crystal."]}, "notes": ["VASP calculated the energy by the RPA, with exact exchange, on r²SCAN's orbitals, for the structure that r²SCAN relaxed, and moved no atom.", "In our two tests on magnetic alloys the RPA was no surer than r²SCAN: both came within 0.02 eV per atom of CoPt's measured formation enthalpy, and bound FePt about 0.1 too strongly.", "The error is judged from the changes with the k-mesh and from tests against a second program. It leaves out the RPA's own error. The calculations went as far as 64 k-points for GdIr₂, with reduced cutoffs on the finest mesh."], "caution": "Some of these results are doubtful; see the notes after them.", "structure": {"origin_choice": 2, "cell": {"a": 7.565}, "sites": [["Gd", "8a", 0.125, 0.125, 0.125], ["Ir", "16d", 0.5, 0.5, 0.5]], "relaxed_in": "r²SCAN", "starting_structure": "a measured one from the Crystallography Open Database"}, "values": {"formation_energy_by_the_RPA_in_eV_per_atom": -0.77, "cohesive_energy_by_the_RPA_in_eV_per_atom": null}, "notes_on_the_results": {"notes": ["Formation energy by the RPA: −0.77 ± 0.05 eV per atom, from ferromagnetic hcp Gd (space group P6_3/mmc) and fcc Ir (space group Fm-3m), whose energies were found beforehand. VASP has no atomic dataset made for the empty states of Eu, Gd or Yb, and the error has a rough allowance for that. In our tests on four of their compounds, none with trivalent Eu or Yb, two programs' RPA formation energies differed by up to 0.05 eV per atom. Solid Gd and Ir are as r²SCAN+rVV10 relaxed them.", "r²SCAN itself gives a formation energy of −0.828 eV per atom.", "There is no cohesive energy by the RPA, since this set-up has no energy for a free atom of Gd. r²SCAN itself gives a cohesive energy of 6.92 eV per atom.", "GdIr₂ was run with spin, in the magnetic order that it was relaxed in, and r²SCAN's orbitals give it up to 6.5 μB on an atom."], "on_the_method": {"caveats": ["VASP has no atomic dataset made for the empty states of Eu, Gd or Yb, and the error has a rough allowance for that. In our tests on four of their compounds, none with trivalent Eu or Yb, two programs' RPA formation energies differed by up to 0.05 eV per atom."], "uncertainty_of_the_calculation": {"formation energy": "0.05 eV per atom"}}}, "run_times": {"this_calculation": ["Choice of k-meshes: 1 s on 4 vCPUs (AMD EPYC).", "VASP, r²SCAN ground state, 2 runs (6 atoms, spin-polarised): 25 s (3×3×3 k-mesh) and 3.7 min (12×12×12 k-mesh) on 16 vCPUs (AMD EPYC).", "VASP, RPA@r²SCAN total energy with its ground state (6 atoms, 3×3×3 k-mesh, 540 eV cutoff, all bands, 360 eV response cutoff, spin-polarised): 2.1 h on 32 vCPUs (AMD EPYC).", "VASP, RPA@r²SCAN total energy at reduced cutoffs with its ground state, 3 runs (6 atoms, 400 eV cutoff, bands to 203 eV, 138 eV response cutoff, spin-polarised): from 5.7 min (3×3×3 k-mesh) to 24 min (4×4×4 k-mesh) on 32 vCPUs (AMD EPYC), summing to 41 min.", "Together these used 91 vCPU-hours."]}}